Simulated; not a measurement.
{"material": "amorphous Si₁O₀.₈N₀.₈ on In₂AsP", "family": "amorphous insulators on silicon, germanium and other cubic channels", "design": {"channel": "In2AsP", "host": "Si", "guest": null, "share": 0.2, "nitrogen": 0.5}, "what": "band alignment of amorphous Si₁O₀.₈N₀.₈ and In₂AsP(001), as the mean of 10 stacks", "method": "A stack is periodic, with two abrupt interfaces on In₂AsP(001), and has no native oxide, interlayer, hydrogen or fixed charge. Both of the channel's faces end in In. The insulator has just enough extra anions to take the electrons of the faces' cut bonds. The channel is an unstrained, ordered cell of eight atoms, and not a random alloy. The insulator was melted and quenched between the faces by the learned potential PET-MAD, with every mass set to 25 u, under restraints that keep the channel whole, its back bonds free of anions, the anions apart and the film unpolarised. Then r²SCAN relaxed it for up to about eight steps at one k-point, with the channel's inner planes held, and lined up the two sides by the potentials at their atoms. The insulator's edges are medians over 5 cells of the glass alone, which PET-MAD quenched and r²SCAN relaxed. They are from PBE0 with 1/ε∞ of exact exchange, in one snapshot of PET-MAD's zero-point and 300 K vibrations. The channel's edges are HSE06's at r²SCAN's lattice, with the valence edge raised as spin–orbit coupling raises r²SCAN's. The code is our DFT code, but for the channel's lattice and spin–orbit shift and the glass's ε∞, which are VASP's. The optical permittivity is from r²SCAN in VASP.", "check_against_measurements": {"summary": "This method failed its check, against internal photoemission from one group on 12 channels and photoemission from seven groups on silicon. Between channels, a change in the insulator's conduction edge over the channel's valence edge was 0.68 eV off (root mean square), where 0.5 was allowed and predicting no change gives 0.70. A change of insulator was 0.69 eV off for electrons, against 0.64, and 0.87 for holes, against 0.92. Without silica, both were about twice as far off as predicting no change. Against internal photoemission, the conduction edges of insulators other than silica lay 0.5 eV too low on silicon, on average, and 0.5 eV too high on germanium. Barriers for holes were 0.7 eV too high on average, and Al₂O₃'s and HfO₂'s on silicon 0.9 to 2.3 eV too high. Nine of the alloy channels weren't compared, SiGe among them. The channel's gap, which the barrier for electrons subtracts, is unchecked, as are the density, the permittivity and the bonds.", "properties": {}}, "caveats": ["The potential feels no long-range field, and it sets where the ions near the interface end up, and so the interface's dipole. Melting eight pairs again in r²SCAN moved their mean barriers by up to 0.7 eV, and the standard errors leave that out.", "A stack has a gap if r²SCAN gives it over 0.3 eV at its one k-point. The others are averaged in, and the mean is unsound if they are the majority.", "By our own rule, a cell is partly crystallised if its cations' strongest Bragg peak is over half a perfect crystal's. Glassy ones have 0.15 to 0.4 of it, and some lie between.", "The hybrid's gaps of these glasses can miss those of real films by about 2 eV either way. Silica's is 9.9 eV against a measured 8.9 (Afanas'ev and Stesmans, 2000)."], "percent_of_stacks_with_a_gap": 50.0, "channel_gap_ev": 0.743, "values": {"electron_barrier_ev": 3.92, "hole_barrier_ev": 1.765, "insulator_gap_ev": 6.428, "density_g_cm3": 2.489, "optical_permittivity": 2.884}, "standard_errors_of_sampling": {"electron_barrier_ev": 0.176, "hole_barrier_ev": 0.198, "insulator_gap_ev": 0.047, "density_g_cm3": 0.036, "optical_permittivity": 0.039}, "standard_deviation_between_stacks_ev": 0.482, "with_the_glass_edges_from": {"r2scan": {"electron_barrier_ev": 3.072, "hole_barrier_ev": 0.106}, "hse06": {"electron_barrier_ev": 3.335, "hole_barrier_ev": 0.789}, "dielectric_dependent_pbe0_at_rest": {"electron_barrier_ev": 3.995, "hole_barrier_ev": 1.683}}, "partly_crystallised_but_counted_with_the_rest": {"stacks": "0 of 10", "cells_of_the_glass": "0 of 5"}, "definitions": "The barrier for holes is the channel's valence edge less the insulator's, and that for electrons is the insulator's conduction edge less the channel's. By our own rule, the glass's valence edge passes over one filled level for every 20 anions, which in oxides usually puts it 0.2 to 0.7 eV under the highest, and with nitrogen can put it further. Its conduction edge passes over up to as many empty levels that are spread over fewer than ten atoms.", "run_times": ["r²SCAN and HSE06 on the channel's crystal in our DFT code (8 atoms): 118 s on 16 vCPUs (AMD EPYC).", "melt, quench and vibrations of the glass with PET-MAD, 6 runs (125 atoms): 1,807 to 3,124 s each on 4 vCPUs (AMD EPYC).", "r²SCAN relaxation of the glass in our DFT code, 5 runs (125 atoms): 89 to 434 s each on 16 vCPUs (AMD EPYC).", "levels of the glass in our DFT code, once with HSE06 and twice with dielectric-dependent PBE0, 5 runs (125 atoms): 281 to 481 s each on 16 vCPUs (AMD EPYC, Intel Xeon).", "r²SCAN relaxation of the glass in our DFT code, with no result: 279 s on 16 vCPUs (AMD EPYC).", "melt and quench of the insulator on the channel with PET-MAD, 10 runs (277 atoms): 566 to 2,884 s each on 16 vCPUs (AMD EPYC, Intel Xeon).", "r²SCAN relaxation of the stack in our DFT code, 10 runs (277 atoms): 284 to 769 s each on 16 vCPUs (AMD EPYC, Intel Xeon)."]}